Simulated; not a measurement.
{"formula": "Zr2IrZn", "space_group": "P2_1/m", "property": "orbital make-up of the electronic states", "method": {"name": "r²SCAN, with Löwdin's projections of the states", "program": "our DFT code", "known_error": "In our tests on 61 crystals, our DFT code and VASP agreed within 0.05 eV on a centre and 1 point on a share nine times in ten, but another choice of orbitals often changes a share by 10 to 60% of itself, and typically moves a centre by 0.1 eV, or by 0.3 for an early metal's d and 0.7 for a metal's p."}, "notes": ["Our DFT code projects the states on free atoms' orbitals, made orthogonal by Löwdin's method, and our own script averages over energy, so counts and shares are approximate.", "A shell's centre is the mean energy of the middle 80% of its filled states, over all its element's atoms, and its marks are the means around their 10% and 90% points. Its count includes its share of the bonds, so a formally empty shell has one too.", "In our tests against measurement (in arXiv:1505.05245 and arXiv:2007.11150), r²SCAN put the d states of Zn and Cd 1.6 to 3.2 eV too high.", "Energies are from the Fermi level, and states are counted down to −12 eV, or −17 for Zr 4d and Zn 3d. A shell may have gaps between its marks, so its centre is a mean and needn't be a level. Weight in a distant band can pull a mark far out, and the centre too.", "Densities of states are of both spins, and are converged to about 5%, except beside narrow peaks and in dips. Those at the Fermi level are averaged over about 0.1 eV, so beside a steep edge they take in its tail.", "The rest of the states lies in shells that aren't named, such as most elements' outer s, or in no orbital, as between the atoms. Most metals' empty p shells aren't projected on, so their neighbours' counts and shares take in part of that weight.", "These states are calculated without spin–orbit coupling, which would split Ir 5d."], "structure": {"cell": {"a": 5.613, "b": 4.338, "c": 6.743, "beta": 114.13}, "sites": [["Zr", "2e", 0.1712, 0.25, 0.4078], ["Zr", "2e", 0.7227, 0.25, 0.9207], ["Ir", "2e", 0.1447, 0.25, 0.7959], ["Zn", "2e", 0.6153, 0.25, 0.2982]], "relaxed_in": "r²SCAN", "starting_structure": "a calculated one from the Alexandria database"}, "values": {"filled_shells": {"Zr 4d": {"electrons_per_atom": 3.2, "centre_eV": -2.29, "lower_mark_eV": -4.9, "upper_mark_eV": -0.4}, "Ir 5d": {"electrons_per_atom": 8.0, "centre_eV": -3.26, "lower_mark_eV": -4.3, "upper_mark_eV": -2.1}, "Zn 3d": {"electrons_per_atom": 9.9, "centre_eV": -7.43, "lower_mark_eV": -7.5, "upper_mark_eV": -7.3}}, "states_at_the_fermi_level_per_eV_per_atom": 0.44, "mean_states_per_eV_per_atom_in_ranges_from_the_fermi_level": {"−1.5 to 0 eV": 0.7, "−0.3 to 0 eV": 0.55, "0 to 0.3 eV": 0.4, "0 to 1.5 eV": 0.73}, "shares_at_the_fermi_level_percent": {"Zr 4d": 63, "Ir 5d": 9, "Zn 3d": 1, "the rest": 27}, "states_at_the_fermi_level_per_eV_per_atom_of_its_element": {"Zr 4d": 0.55, "Ir 5d": 0.17, "Zn 3d": 0.013}}, "ground_state": {"method": "r²SCAN", "program": "our DFT code", "energy_above_hull_meV_per_atom": 0, "magnetic_order": "none"}, "notes_on_the_results": {"notes": ["Within 1.5 eV of the Fermi level the density of states, per eV and atom and averaged over about 0.1 eV, is highest (1.04) at the upper end of that range. Within 1.5 eV of the Fermi level it is lowest (0.39) at +0.20 eV."]}, "run_times": {"this_property": ["Our DFT code, r²SCAN single point with density of states (8 atoms, 336 k-points, 2,145-point k-mesh for the density of states): 38 s on 16 vCPUs (AMD EPYC)."]}}